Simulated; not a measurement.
{"formula": "K3As2Br6Cl3", "space_group": "P-3m1", "property": "refractive index and optical absorption", "method": {"name": "r²SCAN+rVV10 by independent particles, moved to HSE06's gap, without excitons, local fields, phonons or spin–orbit coupling", "program": "dft", "known_error": "In our tests on 54 crystals with direct gaps over 1.2 eV, it missed the refractive index measured below the gap by 3% on average, while Abbe numbers were about a quarter too high, and absorption near the edge was often only half the measured."}, "notes": ["The onsets share the error of HSE06's gap. In our tests on 150 semiconductors to which it gave 1 to 4 eV, HSE06 missed the measured gap by 0.3 eV on average, and was up to about 1 eV too narrow in ionic ones.", "The remaining notes are on the crystal's structure and ground state.", "The gap of a halide in r²SCAN+rVV10 is typically 25 to 35% too narrow, by our tests."], "caution": "The crystal's structure or ground state is in some doubt; see the notes after the results.", "structure": {"cell": {"a": 7.309, "c": 9.047}, "sites": [["K", "1a", 0, 0, 0], ["K", "2d", "1/3", "2/3", 0.2911], ["As", "2d", "1/3", "2/3", 0.8165], ["Br", "6i", 0.1678, 0.8322, 0.6702], ["Cl", "3e", 0.5, 0, 0]], "relaxed_in": "r²SCAN+rVV10", "starting_structure": "a calculated one, made by putting other elements into a structure from the Materials Project or the Crystallography Open Database and relaxing it with the learned potential PET-OMat"}, "values": {"refractive_index_at_long_wavelengths": 2.16, "electronic_permittivity": 4.67, "refractive_index_at_589_nm": 2.35, "refractive_index_at_589_nm_by_polarisation": {"across c": 2.36, "along c": 2.33}, "birefringence_at_long_wavelengths": 0.032, "birefringence_at_589_nm": 0.028, "abbe_number": null, "onset_of_direct_absorption_at_1_per_μm_eV": 2.67, "onset_above_band_gap_eV": 0.07, "onset_of_direct_absorption_at_10_per_μm_eV": 3.02, "direct_absorption_at_589_nm_per_μm": 0, "efficiency_of_an_ideal_solar_cell_0.5_μm_thick_by_direct_absorption_percent": 8.8}, "ground_state": {"method": "r²SCAN+rVV10", "program": "dft", "energy_above_hull_meV_per_atom": 6, "magnetic_order": "none"}, "notes_on_the_results": {"notes": ["Every transition is moved up by 0.48 eV, which makes the least direct gap 2.63 eV, as in HSE06. The band gap in HSE06 is 2.60 eV, and without phonons nothing is absorbed between the two.", "The transition across r²SCAN+rVV10's least direct gap, at Γ, is allowed: its Kane energy 2|p|²/m is 2.00 eV, as a mean over polarisations (0.00 across c and 6.0 along c).", "Some polarisation reaches 1 per μm at 2.63 eV, and at 2.96 eV all of them do, a spread of 0.33 eV. By axis, it is first reached at 2.96 eV across c and 2.63 eV along c.", "Up to 10 eV, the mean ε₂, smoothed by 0.1 eV, has peaks of 7.1 at 4.0 eV, 5.3 at 5.3 eV and 5.6 at 9.2 eV.", "The mean index rises by 0.2218 from 656 to 486 nm, for an Abbe number of 6.1, which doesn't count, since the crystal absorbs at or near those wavelengths.", "Sunlight (AM1.5G) offers 5.0 mA/cm² above the band gap of 2.60 eV, of which a film 500 nm thick on a mirror, with no reflection at its front, absorbs 4.1. With only the radiative loss of a perfect absorber with that gap, a film's efficiency would be 8.8%.", "The remaining notes are on the crystal's structure and ground state.", "The crystal's strongest bonds, judged by their lengths, formed layers before its relaxation, and now form a three-dimensional network."]}, "run_times": {"this_property": ["HSE06 single point with band energies (14 atoms, 36 k-points, bands at 5 k-points): 29 s on 16 vCPUs (AMD EPYC).", "r²SCAN+rVV10 single point with independent-particle optics (14 atoms, 48 k-points, 134 bands, k·p interpolation between the k-points): 66 s on 4 vCPUs (Intel Xeon).", "r²SCAN+rVV10 single point with independent-particle optics (14 atoms, 48 k-points, 1 k-point for the optics, 27 empty bands): 23 s on 4 vCPUs (AMD EPYC).", "Together these used 14 vCPU-minutes."]}}